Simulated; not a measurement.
{"formula": "Pb3ZrTi2O9", "space_group": "Pmm2", "property": "point defect", "of": {"defect": "Zr on Ti's site"}, "method": {"name": "r²SCAN supercell at one k-point, searched from several starting structures in PBEsol, corrected for its size, and set against HSE06's band edges", "program": "VASP 6.6.1, with our DFT code for the band edges and the permittivity, and pydefect 0.10.1 for the correction"}, "notes": ["Charges from +2 to −2 were calculated, in a supercell of 90 atoms whose images lie 9.6 Å apart. There, at one mean-value k-point, away from Γ, VASP relaxed 17 defect structures with PBEsol, and then, with r²SCAN, the best at each charge that the defect held. A relaxation stops, often at its first step in the second functional, once it is predicted to gain under 4 meV more in the first or 8 meV in the second, and that gain is counted. One that runs out of steps may have up to 50 meV left. The size correction (after Kumagai and Oba) uses a static permittivity of 18 to 131 by axis.", "Where Zr has a partly filled d or f shell, its levels are less sure, since r²SCAN misplaces such a shell.", "O₂ is taken as no richer than at 1000 K and 1 bar, and all else is at 0 K.", "An electron that might trap itself beside it wasn't sought. Only the nearest neighbours are listed, so longer bonds may be left out. In such a compound of Pb and Ti, HSE06's gap may be too wide as well as too narrow, and the levels' depths err with it. The edges' error also passes into the formation energies of charged states, and of those with a shallow or localised carrier.", "The remaining notes are on the crystal's structure and ground state.", "The gap in r²SCAN is typically 20 to 30% too narrow, by our tests."], "caution": "Some of these results are doubtful; see the notes after them.", "values": {"host_band_gap_eV": 3.39, "stable_charges": [0], "transition_levels": [], "formation_energy_with_fermi_level_at_valence_band_top_eV": {"+2": 0.82, "0": 0.15}, "formation_energy_with_fermi_level_in_mid_gap_eV": 0.15, "growth_for_these_energies": {"favours_the_defect": "most", "chemical_potentials_from_elements_at_0_K_eV": {"Zr": -6.24, "Ti": -5.23}, "in_equilibrium_with": ["the phases into which the crystal would decompose, in its place", "solid PbO from the Materials Project", "solid ZrO₂ from the Materials Project", "solid PbTiO₃ from the Materials Project"]}}, "structure": {"cell": {"a": 3.965, "b": 11.792, "c": 4.367}, "sites": [["Pb", "1a", 0, 0, 0], ["Pb", "2g", 0, 0.3251, 0.0011], ["Zr", "1d", 0.5, 0.5, 0.5586], ["Ti", "2h", 0.5, 0.1622, 0.5511], ["O", "1b", 0, 0.5, 0.6613], ["O", "1c", 0.5, 0, 0.6529], ["O", "1d", 0.5, 0.5, 0.1114], ["O", "2g", 0, 0.1625, 0.6438], ["O", "2h", 0.5, 0.163, 0.1517], ["O", "2h", 0.5, 0.3231, 0.6486]], "relaxed_in": "r²SCAN", "starting_structure": "a calculated one from the Materials Project"}, "ground_state": {"method": "r²SCAN", "program": "our DFT code", "energy_above_hull_meV_per_atom": 23, "magnetic_order": "none"}, "notes_on_the_results": {"notes": ["Aligned by the mean electrostatic potential, HSE06's valence-band top lies 0.39 eV below r²SCAN's, and its conduction-band bottom 0.54 eV above r²SCAN's, whose gap is 2.46 eV with the supercell's settings. These values leave out spin–orbit coupling, which narrows the ground state's gap by 0.02 eV. Unless it is said below, a deep level stays put while those edges move, so its depth changes by that edge's shift.", "The defect is neutral at every Fermi level, with no level in the gap. No positive state was found to be stable in the gap (though the crossing (+2/0) lies only 0.34 eV inside the valence band).", "At a charge of 0, it has 5 O at 1.96 to 2.11 Å, where Ti had 5 O at 1.74 to 2.02 Å.", "At a charge of +2 it or the atoms near it can rearrange, but the best such structure that was found misses being stable by 0.67 eV where it comes nearest: it has 6 O at 1.94 to 2.12 Å, where Ti had 5 O at 1.74 to 2.02 Å, and lies 0.6 Å off the site, and one O atom has moved 1.2 Å off its site, and two O have formed a bond of 1.50 Å.", "These energies put the crystal 23 meV per atom above its competing phases of other formulas, which is within the functional's error, so it is taken as level with them, which narrows the chemical potentials' range or fixes them.", "Another form of this crystal is 2 meV per atom lower, so this one may be unstable to a distortion that this supercell can't hold."], "on_the_method": {"known_error": "This sort of defect wasn't checked systematically, but donors' levels deeper than 0.1 eV were 0.4 eV from measured ones on average, and anion vacancies' 0.6 eV; formation energies were 0.5 eV off for Schottky and Frenkel pairs, nearly all in halides, and a like calculation of neutral oxygen vacancies was 0.8 eV off."}}, "run_times": {"this_property": ["Our DFT code, r²SCAN single point (15 atoms, 50 k-points): 11 s on 4 vCPUs (AMD EPYC).", "Our DFT code, HSE06 single point with band energies (15 atoms, 50 k-points, bands at 5 k-points): 1.9 min on 16 vCPUs (AMD EPYC).", "Our DFT code, r²SCAN single point with band energies (15 atoms, 96 k-points, bands at 4 k-points): 15 s on 4 vCPUs (AMD EPYC).", "Our DFT code, r²SCAN DFPT Γ-point phonons, permittivity and Born charges with their ground state (15 atoms, 72 k-points, further k-points of its own for the field's response): 53 s on 16 vCPUs (AMD EPYC).", "Our DFT code, r²SCAN DFPT Γ-point phonons with their ground state (15 atoms, 288 k-points): 2.2 min on 16 vCPUs (AMD EPYC).", "pydefect, finite-size charge corrections, 19 runs: 3 to 14 s each on 4 vCPUs (AMD EPYC), summing to 87 s.", "Its runs, timed or not, include those on the perfect crystal, and any on an element, but not those behind its hull of competing phases."]}}